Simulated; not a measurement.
{"formula": "CsKHgCl4", "space_group": "P2_1/m", "property": "effective masses", "method": {"name": "r²SCAN+rVV10 without spin–orbit coupling or phonons, as the bare bands' conductivity masses, averaged over each edge's carriers at 300 K", "program": "The DFT code and BoltzTraP2 26.3.1", "known_error": "In our tests against HSE06 with spin–orbit coupling, r²SCAN's mean masses were 8% off for the electrons of 12 semiconductors and 13% off for the holes of nine, which were mostly too light."}, "notes": ["A carrier's mass is the harmonic mean over directions.", "The distance to the next band is the least at one k-point, among the states within 0.1 eV of the edge.", "Values are capped at 50 mₑ. A heavier mass is only rough, and the interpolation's noise can make it far too light.", "Coordinates of k are in the reciprocal axes of the conventional cell.", "The remaining notes are on the crystal's structure and ground state.", "The gap of a halide in r²SCAN+rVV10 is typically 25 to 35% too narrow, by our tests."], "structure": {"cell": {"a": 7.23, "b": 7.126, "c": 9.328, "beta": 108.24}, "sites": [["Cs", "2e", 0.2523, 0.25, 0.4432], ["K", "2e", 0.275, 0.25, 0.9423], ["Hg", "2e", 0.7329, 0.25, 0.8244], ["Cl", "2e", 0.9096, 0.25, 0.6335], ["Cl", "2e", 0.9436, 0.25, 0.09], ["Cl", "4f", 0.5138, 0.0124, 0.2298]], "relaxed_in": "r²SCAN+rVV10", "starting_structure": "a calculated one from the Alexandria database"}, "values": {"electron_mass_mₑ": 0.73, "electron_masses_by_direction_mₑ": {"along b": 0.61, "at 10° from the normal to the ab plane": 0.76, "at 10° from a": 0.85}, "electron_density_of_states_mass_mₑ": 0.7, "effective_density_of_conduction_states_at_300_K_per_cm3": 1.5e+19, "conduction_bottom_at": "Γ", "distance_to_the_next_conduction_band_eV": 0.55, "hole_mass_mₑ": 1.6, "hole_masses_by_direction_mₑ": {"along b": 0.55, "at 7° from the normal to the ab plane": 48, "at 7° from a": "over 50"}, "hole_density_of_states_mass_mₑ": 6.9, "effective_density_of_valence_states_at_300_K_per_cm3": 4.6e+20, "valence_top_at": "zone-boundary point k = (0.5, 0, 0)", "distance_to_the_next_valence_band_eV": 0.0}, "ground_state": {"method": "r²SCAN+rVV10", "program": "dft", "energy_above_hull_meV_per_atom": 37, "magnetic_order": "none"}, "notes_on_the_results": {"notes": ["The valence band comes within 0.02 eV of its top at Γ too.", "Holes, whose edge lies at the zone-boundary point k = (0.5, 0, 0): 0.55 mₑ along b, 48.4 at 7° from the normal to the ab plane and 320 at 7° from a, with a harmonic mean of 1.63. Their band comes within 0.02 eV of that edge at Γ, where the gap counts as direct. Their density-of-states mass, with all bands and valleys, is 6.94 mₑ. At the edge's own wavevector, the next band lies 0.06 eV lower. Among the states within 0.1 eV of the edge, that vertical distance falls to zero."]}, "run_times": {"this_property": ["r²SCAN+rVV10 single point with band energies, 5 runs (14 atoms, 24 k-points): from 10 s (bands at 39 k-points) to 31 s (bands at 320 k-points) on 16 vCPUs, summing to 85 s.", "BoltzTraP2, band interpolation and Boltzmann transport (14 atoms, 5 bands, 472 irreducible k-points): 5 s on 4 vCPUs (AMD EPYC).", "Together these used 23 vCPU-minutes."]}}